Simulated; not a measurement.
{"formula": "Y5Au2Sn", "space_group": "I4/mcm", "property": "Mössbauer parameters", "of": {"nucleus": "119Sn"}, "method": {"name": "r²SCAN", "program": "dft", "known_error": "In our tests its isomer shifts missed 27 measured ones by 0.12 mm/s on average, and its splittings were typically a quarter off, and too large for tin(II)."}, "notes": ["The parameters are for atoms at rest. Velocities are for the γ ray of 23.87 keV. The splitting has the sign of eQVzz, for the excited level's tabulated quadrupole moment Q of −132 mb (Stone, IAEA, INDC(NDS)-0833, 2021).", "The isomer shift is against CaSnO₃ or SnO₂, from the density at the nucleus by a straight line that is fitted to the measured shifts of 27 sites. How well it ranks similar crystals hasn't been tested.", "Spin–orbit coupling is left out, which can move the gradients at and beside Au and Sn. In our tests it moved some heavy elements' by next to nothing, and Bi's in Bi₂Se₃ by over half."], "structure": {"cell": {"a": 8.023, "c": 13.263}, "sites": [["Y", "4c", 0, 0, 0], ["Y", "16l", 0.1579, 0.6579, 0.1426], ["Au", "8h", 0.3647, 0.8647, 0], ["Sn", "4a", 0, 0, 0.25]], "relaxed_in": "r²SCAN", "starting_structure": "a calculated one from the Alexandria database"}, "values": {"sites": {"Sn": {"isomer_shift_mm_per_s": 1.7, "quadrupole_splitting_mm_per_s": 0.42, "Vzz_1e21_V_per_m2": -5.03, "asymmetry": 0, "Vzz_axis": "along c (towards a neighbouring Y)"}}}, "ground_state": {"method": "r²SCAN", "program": "dft", "energy_above_hull_meV_per_atom": 27, "magnetic_order": "none"}, "notes_on_the_results": {"notes": ["By Löwdin's projections, Sn's valence shell holds 1.38 s and 3.45 p electrons, of which the p orbital along the axis of Vzz holds 1.18 electrons, and the two across it 1.14 each on average. These counts move charge from anions to cations, so they compare only between sites with like neighbours, and to about 0.03 electron. In our tests an imbalance of under 0.2 electron followed the gradient poorly. In a few test crystals an s electron was worth about +3.6 mm/s of shift, and a p electron −0.4."]}, "run_times": {"this_property": ["r²SCAN single point with electric field gradients (16 atoms, 432 k-points): 15 s on 16 vCPUs (AMD EPYC).", "r²SCAN single point with electric field gradients (16 atoms, 200 k-points): 33 s on 4 vCPUs (Intel Xeon).", "r²SCAN single point (16 atoms, 200 k-points): 55 s on 4 vCPUs (Intel Xeon).", "Together these used 9.9 vCPU-minutes."]}}